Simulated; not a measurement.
{"formula": "TlTiSbO4", "space_group": "P2_1/m", "property": "refractive index and optical absorption", "method": {"name": "r²SCAN+rVV10 by independent particles, moved to HSE06's gap, without excitons, local fields, phonons or spin–orbit coupling", "program": "dft", "known_error": "In our tests on 54 crystals with direct gaps over 1.2 eV, it missed the refractive index measured below the gap by 3% on average, while Abbe numbers were about a quarter too high, and absorption near the edge was often only half the measured."}, "notes": ["If p, d or f levels of Tl and Sb form a band edge, spin–orbit coupling mixes them, which can brighten a weak or forbidden transition, though not one that parity forbids.", "The onsets share the error of HSE06's gap. In our tests on 35 oxides of early transition metals to which it gave over 4 eV, HSE06's gap was always wider than the measured one, mostly an edge of absorption, by 1.0 eV on average.", "Coordinates of k are in the reciprocal axes of the conventional cell.", "The remaining notes are on the crystal's structure and ground state.", "In a wide-gap oxide of Ti, V, Nb, Ta, Mo or W, the gap in r²SCAN+rVV10 is typically 0 to 15% below the measured edge of absorption, by our tests.", "With spin–orbit coupling a gap in r²SCAN+rVV10 is usually too narrow, so it needn't be nearer the real one than the gap without."], "caution": "Some of these results are doubtful; see the notes after them.", "values": {"refractive_index_at_long_wavelengths": 2.15, "electronic_permittivity": 4.61, "refractive_index_at_589_nm": 2.23, "refractive_index_at_589_nm_by_polarisation": {"nearly perpendicular to the bc plane": 2.19, "along b": 2.24, "at 7° from c": 2.25}, "birefringence_at_long_wavelengths": 0.05, "birefringence_at_589_nm": 0.06, "abbe_number": 19, "onset_of_direct_absorption_at_1_per_μm_eV": 4.23, "onset_above_band_gap_eV": 0.08, "onset_of_direct_absorption_at_10_per_μm_eV": 4.33, "direct_absorption_at_589_nm_per_μm": 0, "efficiency_of_an_ideal_solar_cell_0.5_μm_thick_by_direct_absorption_percent": 0.0}, "structure": {"cell": {"a": 6.206, "b": 5.961, "c": 7.091, "beta": 110.9}, "sites": [["Tl", "2e", 0.1814, 0.25, 0.4861], ["Ti", "2e", 0.5827, 0.25, 0.2614], ["Sb", "2e", 0.8172, 0.25, 0.8594], ["O", "2e", 0.8018, 0.25, 0.1474], ["O", "2e", 0.7559, 0.25, 0.5237], ["O", "4f", 0.4075, 0.5045, 0.2095]], "relaxed_in": "r²SCAN+rVV10", "starting_structure": "a calculated one from the Alexandria database"}, "ground_state": {"method": "r²SCAN+rVV10", "program": "dft", "energy_above_hull_meV_per_atom": 84, "magnetic_order": "none"}, "notes_on_the_results": {"notes": ["Every transition is moved up by 0.75 eV, which makes the least direct gap 4.23 eV, as in HSE06. The band gap in HSE06 is 4.16 eV, and without phonons nothing is absorbed between the two.", "The transition across r²SCAN+rVV10's least direct gap, at a point near k = (0.13, 0.36, −0.01), is weak: its Kane energy 2|p|²/m is 0.57 eV, as a mean over polarisations. The first transition at that point whose mean Kane energy is 1 eV or more lies 0.84 eV higher. But absorption is strong just above that gap, so the transition across the least direct gap doesn't describe the edge.", "The polarisations' onsets lie close together: their spread, from where one reaches 1 per μm to where all do, is 0.06 eV.", "Up to 11 eV, the mean ε₂, smoothed by 0.1 eV, has a peak of 8.0 at 6.4 eV.", "Spin–orbit coupling, which is left out, narrows the least direct gap by 0.09 eV, and may move the onsets by as much.", "The remaining notes are on the crystal's structure and ground state.", "The crystal's relaxation moved far from the starting structure.", "The crystal's strongest bonds, judged by their lengths, formed layers before its relaxation, and now form a three-dimensional network."]}, "run_times": {"this_property": ["HSE06 single point with band energies (14 atoms, 24 k-points, bands at 10 k-points): 18 s on 16 vCPUs (Intel Xeon).", "r²SCAN+rVV10 single point with independent-particle optics (14 atoms, 72 k-points, 36-point k-mesh for the optics, 124 bands, k·p interpolation between the k-points): 67 s on 4 vCPUs (Intel Xeon).", "r²SCAN+rVV10 single point with independent-particle optics (14 atoms, 72 k-points, 1 k-point for the optics, 35 empty bands): 33 s on 4 vCPUs (Intel Xeon).", "Together these used 11 vCPU-minutes."]}}